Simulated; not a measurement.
{"title": "Selective deposition: Hf(MeCp)₂Me₂ [dimethylbis(methylcyclopentadienyl)hafnium] on a layer of the inhibitor aniline on bare W(110)", "layer": {"each_molecule_binds_by": "aniline → C₆H₆N* + ½ H₂", "molecules_in_the_full_cell": 4, "molecules_per_nm2": 2.7, "note": "The layer is taken as given here, whether or not it would form and last at a process's temperature."}, "notation": "A star marks what is bound to the surface, and an inhibitor's group is written as its formula in square brackets.", "series": [{"series": "Selective deposition: Hf(MeCp)₂Me₂ [dimethylbis(methylcyclopentadienyl)hafnium] on a layer of aniline on each surface", "what_changes": "the surface"}, {"series": "Selective deposition: each precursor on a layer of aniline on bare W(110)", "what_changes": "the precursor"}, {"series": "Selective deposition: Hf(MeCp)₂Me₂ [dimethylbis(methylcyclopentadienyl)hafnium] on a layer of each inhibitor on bare W(110)", "what_changes": "the inhibitor"}], "method": {"slab": "The slab was cut from the bulk crystal, with 4 atomic layers. The lowest 2 are held at the bulk's places. Its pattern was then repeated in a wider cell. Learned potentials proposed the layer's packing. For this record DFT relaxed all but the 42 held atoms of the slab's 136 (W₈₄C₂₄H₂₄N₄), in a periodic cell of 12.94 by 12.94 Å at 118° (1.48 nm²) that is 30 Å high. Those atoms and that height are the full layer's.", "dft": "Plane-wave PAW DFT, with a cutoff of 510 eV (around which the plane waves fade out), a 2×2 mesh of k-points shifted from Γ by 0.5 and 0.5 of a step, Gaussian smearing of 0.2 eV and a dipole correction. Each gas is one molecule in a box, at the same cutoff. Structures were converged on r²SCAN+rVV10's own forces, to 0.05 eV/Å, or at worst 0.1, unless a doubt says otherwise, by our optimiser, in which a learned potential only chooses the next point. Each energy is then a single point with a search for lower electronic states, magnetic ones included. The values in optB88-vdW and rev-vdW-DF2 are such single points on r²SCAN+rVV10's structures, and not those methods' own minima or saddles.", "search": "The structures were proposed by the potential PET-MAD (PET-MAD-S 1.6, learned from r²SCAN without spin), with D3(BJ) added. For binding, the whole precursor was dropped on the layer from up to 32 starts, and the lowest were briefly annealed with the layer. A reaction's own start counts as bound too, unless the potential's way in to it has a hump that would hinder it. A lower start behind such a hump is noted, or listed as a reaction if it binds by over 1.8 eV. Each search's energies count from the lowest, in DFT, of a few forms of the layer alone, among them any lower one that it had itself made. These reactions were searched, unless a note says otherwise: the sort that is fastest on the clean face and up to two others, at the roomiest places that the layer leaves, and the likeliest of a few sorts of attack on the inhibitor. For each, the precursor was lowered into the layer from up to 32 starts, held with its bonds half made, and annealed. The lowest structures were climbed to saddles, or scanned along those bonds. Where the top was low, the precursor was also drawn back out by stages, to look for a higher point on its way in. DFT then converged the best path's top and its products, but didn't follow the path between them. A saddle has a negative curvature in DFT along the reacting bonds, and may have soft unstable motions besides. Where none was reached, the top is a structure that springs held, without the springs' energy, which can lie above or below the true saddle. Where the way in has a top too, the values are for the one whose free energy at 500 K is estimated to be higher, and each rate takes whichever is higher by its own method and temperature. A second learned potential also annealed some of the best structures, and its structure is used where DFT found that clearly lower. A lower pose or path, or another reaction altogether, may exist.", "states": "All of these are r²SCAN+rVV10's, unless a key names another method. An atom's number is its place in the cell, and a bonded neighbour is any atom within about 1.3 times the sum of the covalent radii, which at a saddle can be a mere contact. Energies count from the surface before the step, with any arriving gas far away. The dipole is the whole cell's, and is positive where its positive end is on top. The room above a site is the mean distance to the inhibitors' nearest heavy atom from points 1.5, 3 and 4.5 Å above it, each counted up to 6 Å. Positions are those of the precursor and the atoms that hold it, with the vacuum along +z.", "rates": "Rates are by transition-state theory, from each named method's energies on r²SCAN+rVV10's structures, with a value for each temperature. The spread is the range of the methods' logarithms. rev-vdW-DF2 and optB88-vdW are close kin, so their agreement shows little. Gases are ideal, with their translation, rigid rotation, symmetry number and spin. Estimated vibrations come from a rule of ours, which turns a gas's rigid motions into soft vibrations and is fitted to calculated ones, so their prefactors are only typical ones. On 919 calculated states, most of them outside that fit, it misses the free energy's thermal part by 12% on average (about 13-fold in a rate at 280 °C), and by far more with bulky ligands, so it's shifted to match a like calculated state where there is one. For a bulky precursor that is bonded or reacting on an insulator's layer, that shift instead comes from fits of ours to how tightly its structure is held, made on about 4,000 calculated states. With each face left out in turn, they miss those states' thermal part by 5% on average (about threefold in a rate at 250 °C). They're less sure in the most crowded states, and at a top that is no saddle. On a conductor's layer the same fits are used, and are less sure, since they were made on insulators. They're corrected there by half of their mean miss on the clean face, for that precursor or else for others. Every site is taken to cover 0.2 nm², to match the calculated one, to ignore its neighbours and to trap each molecule that strikes it while it's empty. Desorption follows from that by detailed balance. “At once” marks a constant over kT/h, about 10¹³ s⁻¹, where this theory fails and no spread is given. A reaction's rate is how fast an unreacted site is converted for good, if that were its only reaction. A product can fall back until its by-product leaves, or until a further step uses it up, which is assumed to take a second. Only the time that a site spends unreacted is counted, so a rate can exceed that step's. An H atom that splits off an arriving molecule on a metal is assumed not to return. The rate includes the wait for a molecule, so it can't exceed the collisions, and methods that all reach that limit may still differ on the barrier. Tunnelling, other conformers and a weakly bound molecule's free gliding are left out, so the spread isn't the whole error. These are single steps on an ideal face, and not rates of growth."}, "known_errors": ["This method's transition states missed our check against measurements: r²SCAN+rVV10 put 18 of 19, mostly of small molecules on silicon and metals, lower against the gas than experiments do, and was off by 0.38 eV on average (76% of their mean size, or 3.7 decades in a rate at 250 °C), and rev-vdW-DF2 by 0.30 eV (59%). A second check judged r²SCAN+rVV10's mean errors by pass marks that we fixed beforehand. Its measurements are mostly of small molecules, and its desorptions mostly of weakly bound ones, near 200 K. The 55 free-energy barriers to desorption from metals were 22% off, mostly too high, which passes, but is no better than guessing one value for all (rev-vdW-DF2 was 30% off, mostly too low, and misses). Without Au and Ag r²SCAN+rVV10's error is 32%, which would miss. The 31 on bare oxides and graphite were 18% off, which passes (rev-vdW-DF2 was 29% off, and misses). The 20 prefactors of desorption were 1.5 decades off, mostly too high, which only just passes, but is no better than guessing one value for all. The 16 free-energy barriers to a first reaction on metals were 26% off, mostly too low, which misses (rev-vdW-DF2 was 26% off, mostly too low, and misses). The 14 free-energy barriers to a layer's decomposition on metals were 51% off, mostly too high, which misses, and is no better than guessing one value for all (rev-vdW-DF2 was 50% off, and misses). The worst was four times too high, in a perfect layer that left its fragments no free site, and 3 more layers gave no value. The 10 chances that a precursor reacts at a collision were 4.2 decades off, too high in 8, which misses, and is no better than guessing one value for all (rev-vdW-DF2 was 4.0 decades off, too high in 8, and misses). About half of those references are our estimates from the dose that saturates a face, whereas the calculation is for its best site. The 12 chances that H₂ or CH₄ reacts at a collision with a metal were 1.6 decades off, too high in 12, which passes (rev-vdW-DF2 was 1.0 decades off, too high in 10, and passes). The 43 full layers' densities were 27% off, which misses. On metals the outcome was right for 42 of 43 molecules that react on heating, and 18 of 27 that leave whole, which misses. Another 5 of its slowest cases hadn't ended. No rate was checked for a precursor of Mo, Ru or Hf, on a native oxide, or for any precursor on a layer.", "The layer is one packing in a small periodic cell, on an ideal slab, and a missing molecule repeats in every cell. A real layer has a range of gaps, and boundaries and dirt, and can spread aside to make room. A co-reactant can also change it, as by hydrolysing a silane's remaining ligands. So these numbers don't say whether a real film grows. No barrier in a layer has been checked against a measurement.", "Forty cases on layers were searched again, from another seed and with twice the effort. In r²SCAN+rVV10, 76 bound states moved by 0.06 eV on average (5% of the binding), and three were lower by 0.2 to 0.9 eV. 126 reactions' tops moved by 0.15 eV (13% of their mean distance from the gas's level): 12 were lower by 0.2 to 1.3 eV, and 14 higher by 0.2 to 1.0. So the fastest rate at 250 °C moved over a hundredfold on 17 of 75 faces. Both searches share their potentials and their rules for sites, and can miss the same path.", "Outside the rates, energies are electronic ones, extrapolated to no smearing, with no zero-point, thermal or entropy terms and no spin–orbit coupling. They hold for this slab and coverage, and the slab's size wasn't varied for this case.", "These are calculated steps on ideal slabs, and no forecast of whether or where a film grows, even where the methods agree. A rule that we built on such steps called 22 of 50 published cases of selective deposition rightly (44%), where always saying “no selectivity” gets 25."], "on_the_full_layer": {"the_layer_alone": {"room_above_the_roomiest_site_Å": 2.6, "work_function_eV": 3.13, "dipole_e_Å": 1.58}, "binding": {"value": {"quantity": "adsorption energy of the whole precursor, which is negative where it binds", "eV": {"r²SCAN+rVV10": -0.88, "optB88-vdW": -1.03, "rev-vdW-DF2": -0.75}, "agreement": "The slab's 3 methods with dispersion agree on the sign, and span 0.28 eV, or 32% of r²SCAN+rVV10's value."}, "held_by": "no bond or hydrogen bond, going by distances", "shortest_distances_Å": {"its H to an inhibitor's H": 2.0}, "height_of_its_Hf_above_the_undisturbed_layer's_highest_heavy_atom_Å": 1.8, "bader_charge_of_the_bound_molecule_e": 0.0}, "reactions": [{"sort": "scission of one of its C–H bonds", "equation": "Hf(MeCp)₂Me₂ → C₁₄H₁₉Hf* + H*, by C–H scission"}, {"sort": "scission of its Hf–MeCp bond", "equation": "Hf(MeCp)₂Me₂ → Hf(MeCp)Me₂* + MeCp*"}, {"sort": "an attack at the N that anchors the inhibitor, with a ligand going to the face's W", "equation": "[C₆H₆N]* + Hf(MeCp)₂Me₂ → Me* + [C₆H₆N]Hf(MeCp)₂Me*", "outcome": "DFT converged a saddle, which in the learned potential leads from the whole precursor to the products. On the way in between the inhibitors, the potential found no hump that lay above both its own top of the reaction and a level 1.1 eV under the gas.", "values": [{"quantity": "energy of the saddle, from the layer and the gas apart", "eV": {"r²SCAN+rVV10": 0.19, "optB88-vdW": 0.25, "rev-vdW-DF2": 0.41}, "agreement": "The slab's 3 methods with dispersion agree on the sign, and span 0.22 eV, or 116% of r²SCAN+rVV10's value."}, {"quantity": "barrier, from the bound precursor to the saddle", "eV": {"r²SCAN+rVV10": 1.08, "optB88-vdW": 1.28, "rev-vdW-DF2": 1.16}, "agreement": "The slab's 3 methods with dispersion span 0.20 eV, or 19% of r²SCAN+rVV10's value."}, {"quantity": "reaction energy with all the products on the surface, from the layer and the gas apart", "eV": {"r²SCAN+rVV10": -1.07, "optB88-vdW": -1.02, "rev-vdW-DF2": -0.8}, "agreement": "The slab's 3 methods with dispersion agree on the sign, and span 0.27 eV, or 25% of r²SCAN+rVV10's value."}], "states": [{"state": "the reaction's top", "energy_eV": 0.19, "lengths_Å": {"Hf137–N111": 2.99, "Hf137–C164": 4.42, "C164–W73": 3.12, "N111–W73": 3.48}, "height_of_its_Hf_above_the_undisturbed_layer's_highest_heavy_atom_Å": 0.2, "bonded_neighbours_Å": {"W73": "10 W at 2.61 to 3.12", "N111": "H118 1.02, C112 1.41, W68 2.24", "Hf137": "11 C at 2.23 to 2.57", "C164": "H166 1.10, H167 1.11, H165 1.13, W77 2.27, W76 2.44"}, "bader_charges_e": {"W73": 0.12, "N111": -1.22, "Hf137": 2.12, "C164": -0.42}, "work_function_eV": 2.46, "dipole_e_Å": 2.12}, {"state": "the products on the surface", "energy_eV": -1.07, "lengths_Å": {"Hf137–N111": 2.12, "Hf137–C164": 5.33, "C164–W73": 2.5, "N111–W73": 4.25}, "height_of_its_Hf_above_the_undisturbed_layer's_highest_heavy_atom_Å": 0.6, "bonded_neighbours_Å": {"W73": "H167 2.15, C164 2.50, 10 W at 2.63 to 3.11", "N111": "H118 1.02, C112 1.39, Hf137 2.12", "Hf137": "N111 2.12, 11 C at 2.25 to 2.59", "C164": "H166 1.10, H167 1.13, H165 1.14, W77 2.27, W76 2.41, W73 2.50"}, "bader_charges_e": {"W73": 0.17, "N111": -1.3, "Hf137": 2.21, "C164": -0.53}, "work_function_eV": 2.65, "dipole_e_Å": 1.97}], "positions_Å": {"the reaction's top": "W68 5.11 2.11 12.82; W73 7.53 3.30 12.55; W76 10.22 1.71 12.61; W77 10.05 4.39 12.80; N111 5.59 1.75 14.98; C112 6.17 0.47 14.75; H118 4.66 1.60 15.36; Hf137 7.02 1.44 17.59; C138 6.24 2.64 19.66; C139 6.82 3.64 18.84; C140 7.96 4.55 19.17; C141 6.01 3.75 17.68; C142 4.93 2.84 17.80; C143 5.07 2.16 19.03; H144 6.60 2.32 20.63; H145 8.72 4.07 19.79; H146 7.59 5.41 19.72; H147 8.45 4.93 18.27; H148 6.18 4.44 16.88; H149 4.13 2.70 17.09; H150 4.41 1.40 19.41; C151 8.83 1.34 19.33; C152 8.45 -0.01 19.15; C153 7.90 -0.92 20.20; C154 8.83 -0.38 17.83; C155 9.45 0.73 17.22; C156 9.42 1.81 18.13; H157 8.72 1.90 20.25; H158 8.72 -1.31 20.82; H159 7.40 -1.78 19.75; H160 7.20 -0.41 20.86; H161 8.65 -1.34 17.38; H162 9.88 0.76 16.24; H163 9.83 2.80 17.96; C164 9.86 3.05 14.62; H165 9.97 1.92 14.63; H166 10.64 3.40 15.31; H167 8.89 3.18 15.12; C168 5.74 -0.37 17.87; H169 6.16 -1.22 17.32; H170 5.59 -0.68 18.91; H171 4.74 -0.17 17.46"}}], "not_searched": ["The clean face's reaction Hf(MeCp)₂Me₂ → Hf(MeCp)₂Me* + Me* wasn't searched here."], "rates": {"celsius": [150, 250, 350], "gas_pressure_Pa": 10, "log10_collisions_with_a_site_per_second": [4.1, 4.1, 4.0], "the_whole_molecule": {"vibrations": "estimated", "entropy_of_adsorption_J_per_mol_K_at_250_C_and_1_bar": -201, "desorption": {"log10_prefactor_per_second_at_250_C": 18.4, "arrhenius_activation_energy_eV_at_250_C": {"r²SCAN+rVV10": 0.77, "rev-vdW-DF2": 0.64, "optB88-vdW": 0.92}, "log10_rate_constant_per_second": {"r²SCAN+rVV10": [9.2, 11.0, 12.1], "rev-vdW-DF2": [10.7, 12.2, "at once"], "optB88-vdW": [7.4, 9.5, 10.9], "spread": [3.3, 2.7, null]}}, "log10_share_of_sites_taken_if_it_did_not_react": {"r²SCAN+rVV10": [-5.1, -6.9, -8.1], "rev-vdW-DF2": [-6.6, -8.1, -9.1], "optB88-vdW": [-3.3, -5.4, -6.9], "spread": [3.3, 2.7, 2.2]}}, "reactions": [{"equation": "Hf(MeCp)₂Me₂ → C₁₄H₁₉Hf* + H*, by C–H scission"}, {"equation": "Hf(MeCp)₂Me₂ → Hf(MeCp)Me₂* + MeCp*"}, {"equation": "[C₆H₆N]* + Hf(MeCp)₂Me₂ → Me* + [C₆H₆N]Hf(MeCp)₂Me*, where the inhibitor's group is in square brackets", "note": "By r²SCAN+rVV10 at 250 °C its product mostly falls back, so its rate rests on the assumed further step, and would be higher if that is quicker.", "vibrations": "estimated", "over_its_transition_state_from_the_bound_molecule": {"log10_prefactor_per_second_at_250_C": 11.4, "arrhenius_activation_energy_eV_at_250_C": {"r²SCAN+rVV10": 0.94, "rev-vdW-DF2": 1.02, "optB88-vdW": 1.14}, "log10_rate_constant_per_second": {"r²SCAN+rVV10": [0.3, 2.4, 3.8], "rev-vdW-DF2": [-0.7, 1.6, 3.2], "optB88-vdW": [-2.2, 0.4, 2.2], "spread": [2.5, 2.0, 1.6]}}, "log10_reverse_rate_constant_per_second": {"r²SCAN+rVV10": [-2.3, 0.5, 2.5], "rev-vdW-DF2": [-1.7, 1.1, 2.9], "optB88-vdW": [-2.4, 0.5, 2.4], "spread": [0.7, 0.6, 0.5]}, "log10_rate_of_first_reaching_its_product_per_site_per_second": {"r²SCAN+rVV10": [-4.8, -4.5, -4.3], "rev-vdW-DF2": [-7.3, -6.5, -6.0], "optB88-vdW": [-5.5, -5.0, -4.7], "spread": [2.5, 2.0, 1.7]}, "log10_rate_per_site_per_second_if_it_were_the_only_reaction": {"r²SCAN+rVV10": [-4.8, -5.1, -6.7], "rev-vdW-DF2": [-7.3, -7.6, -8.9], "optB88-vdW": [-5.5, -5.7, -7.2], "spread": [2.5, 2.5, 2.2]}}]}}, "on_the_layer_with_one_molecule_missing": {"the_layer_alone": {"room_above_the_roomiest_site_Å": 4.0, "work_function_eV": 3.25, "dipole_e_Å": 1.47}, "binding": {"value": {"quantity": "adsorption energy of the whole precursor, which is negative where it binds", "eV": {"r²SCAN+rVV10": -1.19, "optB88-vdW": -1.27, "rev-vdW-DF2": -1.01}, "agreement": "The slab's 3 methods with dispersion agree on the sign, and span 0.26 eV, or 22% of r²SCAN+rVV10's value."}, "held_by": "no bond or hydrogen bond, going by distances", "shortest_distances_Å": {"its H to the face's W": 2.82}, "height_of_its_Hf_above_the_undisturbed_layer's_highest_heavy_atom_Å": 2.7, "bader_charge_of_the_bound_molecule_e": -0.06}, "reactions": [{"sort": "scission of one of its C–H bonds", "equation": "Hf(MeCp)₂Me₂ → C₁₄H₁₉Hf* + H*, by C–H scission"}], "not_searched": ["No further reaction was searched, since in the learned potential the precursor reacts freely with the face itself."], "rates": {"celsius": [150, 250, 350], "gas_pressure_Pa": 10, "log10_collisions_with_a_site_per_second": [4.1, 4.1, 4.0], "the_whole_molecule": {"vibrations": "estimated", "entropy_of_adsorption_J_per_mol_K_at_250_C_and_1_bar": -201, "desorption": {"log10_prefactor_per_second_at_250_C": 18.4, "arrhenius_activation_energy_eV_at_250_C": {"r²SCAN+rVV10": 1.08, "rev-vdW-DF2": 0.9, "optB88-vdW": 1.16}, "log10_rate_constant_per_second": {"r²SCAN+rVV10": [5.5, 8.0, 9.6], "rev-vdW-DF2": [7.6, 9.7, 11.1], "optB88-vdW": [4.5, 7.2, 9.0], "spread": [3.1, 2.5, 2.1]}}, "log10_share_of_sites_taken_if_it_did_not_react": {"r²SCAN+rVV10": [-1.4, -3.9, -5.6], "rev-vdW-DF2": [-3.5, -5.6, -7.0], "optB88-vdW": [-0.6, -3.1, -4.9], "spread": [2.9, 2.5, 2.1]}}, "reactions": [{"equation": "Hf(MeCp)₂Me₂ → C₁₄H₁₉Hf* + H*, by C–H scission"}]}}, "run_times": ["annealing of the layer with the learned potential PET-MAD and D3(BJ), 2 runs (123 to 136 atoms): 211 to 296 s each on 16 vCPUs (AMD EPYC, Intel Xeon).", "search for the precursor's poses on the layer with the learned potential PET-MAD and D3(BJ), 2 runs (158 to 171 atoms): 935 to 1,238 s each on 16 vCPUs (AMD EPYC).", "search for the precursor's reaction in the layer with the learned potential PET-MAD and D3(BJ), 4 runs (158 to 171 atoms): 2,001 to 3,552 s each on 16 vCPUs (AMD EPYC, Intel Xeon).", "r²SCAN+rVV10 relaxation of a molecule in the DFT code, with the learned potential PET-MAD choosing the steps (35 atoms): 35 s on 16 vCPUs (AMD EPYC).", "r²SCAN+rVV10 single point of a molecule in the DFT code, with a search for lower electronic states (35 atoms): 55 s on 16 vCPUs (AMD EPYC).", "r²SCAN+rVV10 relaxation, with the learned potential PET-MAD choosing the steps, 15 runs (123 to 171 atoms): 40 to 1,447 s each on 16 vCPUs (AMD EPYC, Intel Xeon).", "anneals by molecular dynamics, and relaxations with a learned potential, and not DFT, 8 runs (158 to 171 atoms): 55 to 176 s each on one shared H100.", "r²SCAN+rVV10 single point, with a search for lower electronic states, 11 runs (123 to 171 atoms): 919 to 3,750 s each on 16 vCPUs (AMD EPYC, Intel Xeon).", "r²SCAN+rVV10 search for a saddle in the DFT code, with the learned potential PET-MAD choosing the steps, 5 runs (158 to 171 atoms): 375 to 6,463 s each on 16 vCPUs (AMD EPYC, Intel Xeon).", "r²SCAN+rVV10 held relaxation, with the learned potential PET-MAD choosing the steps (171 atoms): 707 s on 16 vCPUs (Intel Xeon).", "rev-vdW-DF2 single point, with a search for lower electronic states, 11 runs (123 to 171 atoms): 456 to 2,282 s each on 16 vCPUs (AMD EPYC, Intel Xeon).", "optB88-vdW single point, with a search for lower electronic states, 11 runs (123 to 171 atoms): 532 to 1,629 s each on 16 vCPUs (AMD EPYC, Intel Xeon).", "rev-vdW-DF2 single point of a molecule in the DFT code, with a search for lower electronic states (35 atoms): 36 s on 16 vCPUs (AMD EPYC).", "optB88-vdW single point of a molecule in the DFT code, with a search for lower electronic states (35 atoms): 30 s on 16 vCPUs (AMD EPYC)."]}